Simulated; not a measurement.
{"formula": "RbMg4AsP2", "space_group": "P4/mmm", "property": "spin–orbit splittings at the band edges", "method": {"name": "r²SCAN with spin–orbit coupling", "program": "dft", "known_error": "In our tests on 11 semiconductors with no atom heavier than tellurium, r²SCAN's split-off energies were typically 5% under the measured ones (in Carrier and Wei, arXiv:cond-mat/0403409), while its gaps are usually too narrow, and its spin splittings have had only one test against measurement (Sakano et al., arXiv:1205.3005)."}, "notes": ["The bands, and so the gap, were made self-consistent with spin–orbit coupling, with no atom moved.", "The crystal has an inversion, which with time reversal keeps every level twofold, so no band's spins are split.", "Coordinates of k are in the reciprocal axes of the conventional cell.", "The remaining notes are on the crystal's structure and ground state.", "The gap in r²SCAN+rVV10 is typically 20 to 30% too narrow, by our tests."], "structure": {"cell": {"a": 4.376, "c": 10.302}, "sites": [["Rb", "1a", 0, 0, 0], ["Mg", "4i", 0, 0.5, 0.3365], ["As", "1b", 0, 0, 0.5], ["P", "2h", 0.5, 0.5, 0.2148]], "relaxed_in": "r²SCAN+rVV10", "starting_structure": "a calculated one from the Alexandria database"}, "values": {"r²SCAN_gap_without_the_coupling_eV": 1.47, "r²SCAN_gap_with_the_coupling_eV": 1.47, "valence_top_at": "near k = (0.12, 0.12, 0)", "conduction_bottom_at": "M", "valence_spin_splitting_meV": 0, "valence_spin_splitting_coefficient_α_eV_Å": 0, "conduction_spin_splitting_meV": 0, "conduction_spin_splitting_coefficient_α_eV_Å": 0}, "ground_state": {"method": "r²SCAN+rVV10", "program": "dft", "energy_above_hull_meV_per_atom": 37, "magnetic_order": "none"}, "notes_on_the_results": {"notes": ["Without the coupling, neither edge is a threefold level that lies clear of the other bands, so no split-off energy is given."]}, "run_times": {"this_property": ["r²SCAN single point, 2 runs (8 atoms): 12 s (64 k-points) and 17 s (196 k-points) on 4 vCPUs (Intel Xeon).", "r²SCAN single point with band energies, 2 runs (8 atoms, 64 k-points): 9 s (bands at 24 k-points) and 13 s (bands at 42 k-points) on 4 vCPUs (Intel Xeon).", "r²SCAN+SOC single point with band energies (8 atoms, 64 k-points, with a search for the band edges over many further k-points): 11 s on 16 vCPUs (Intel Xeon).", "Together these used 6.3 vCPU-minutes."]}}